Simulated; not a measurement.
{"formula": "Mg2Pd5Ag", "space_group": "Pbam", "property": "relaxed structure and formation energy", "method": {"name": "r²SCAN", "program": "dft", "known_error": "On alloys and other crystals with few anions or none in our tests, it missed measured formation enthalpies by 0.05 eV per atom and volumes by 1.5% on average. Its competing phases and elements may have used any of our builds. Put on one zero, their energies agreed within 0.13 meV per atom in nine of ten, but about one magnetic run in fifty ended in another state."}, "notes": ["A learned potential took the relaxation's first steps, and DFT finished it. No distortion of lower symmetry was looked for, except any that an order of spins or orbitals brings, so the crystal may be unstable against one.", "The hull is built from a list of measured and predicted phases of these elements, in the same method. Most of those were relaxed by a learned potential and then loosely by DFT, which in a few left the potential's cell as it was.", "In our tests the cohesive energies of 22 transition metals missed by 0.4 eV per atom on average, and a compound carries its elements' errors in proportion.", "The states at the Fermi level are averaged over about 0.1 eV.", "A label such as Pd1 counts that element's sites, in the structure's order.", "The formation energy is relative to hcp Mg, fcc Pd (ferromagnetic in r²SCAN, unlike the real metal; the moments lower that metal by about 10 meV per Pd atom) and fcc Ag."], "structure": {"cell": {"a": 5.581, "b": 11.161, "c": 3.987}, "sites": [["Mg", "4g", 0.2322, 0.1302, 0], ["Pd", "2b", 0, 0, 0.5], ["Pd", "4g", 0.2404, 0.3765, 0], ["Pd", "4h", 0.0157, 0.7499, 0.5], ["Ag", "2d", 0, 0.5, 0.5]], "relaxed_in": "r²SCAN", "before_relaxation": {"source": "a calculated one from the Alexandria database", "space_group": "Pbam", "cell": {"a": 5.643, "b": 11.297, "c": 4.011}, "sites": [["Mg", "4g", 0.2357, 0.1298, 0], ["Pd", "2b", 0, 0, 0.5], ["Pd", "4g", 0.244, 0.3759, 0], ["Pd", "4h", 0.0107, 0.7499, 0.5], ["Ag", "2d", 0, 0.5, 0.5]]}}, "values": {"formation_energy_eV_per_atom": -0.443, "energy_above_hull_meV_per_atom": 20, "cohesive_energy_eV_per_atom": 3.79, "band_gap_eV": 0.0, "states_at_fermi_level_per_eV_per_atom": 0.6, "unenhanced_sommerfeld_coefficient_mJ_per_K2_per_mol_of_atoms": 1.41, "density_g_per_cm3": 9.21, "volume_Å3_per_atom": 15.52, "magnetic_order": "none", "dimensions_of_bonding": 3, "is_polar": false, "nearest_neighbours_Å": {"Mg–Pd": 2.75, "Pd–Ag": 2.77}, "neighbours": {"Mg": "10 Pd at 2.75 to 2.84 Å and 2 Ag at 2.88 Å [cuboctahedron]", "Pd1": "4 Mg at 2.79 Å, 2 Ag at 2.79 Å and 6 Pd (2 at 2.79 and 4 at 2.82 Å) [cuboctahedron]", "Pd2": "4 Mg (2 at 2.75 and 2 at 2.84 Å), 2 Ag at 2.77 Å and 6 Pd (2 at 2.80, 2 at 2.82 and 2 at 2.83 Å) [cuboctahedron]", "Pd3": "4 Mg (2 at 2.77 and 2 at 2.78 Å), 7 Pd (3 at 2.79, 2 at 2.80 and 2 at 2.83 Å) and 1 Ag at 2.79 Å [cuboctahedron]", "Ag": "8 Pd (4 at 2.77 and 4 at 2.79 Å) and 4 Mg at 2.88 Å [cuboctahedron]"}, "shortest_distances_of_other_pairs_Å": {"Mg–Mg": 3.87, "Ag–Ag": 3.99}, "lowest_mixture_of_other_formulas": [{"formula": "MgPd2", "space_group": "Pnma", "share_of_atoms": 0.5, "formation_energy_eV_per_atom": -0.587, "structure_is_from": "the Materials Project"}, {"formula": "MgPd3", "space_group": "I4/mmm", "share_of_atoms": 0.333, "formation_energy_eV_per_atom": -0.471, "structure_is_from": "the Materials Project"}, {"formula": "PdAg3", "space_group": "P4/mmm", "share_of_atoms": 0.167, "formation_energy_eV_per_atom": -0.075, "structure_is_by_analogy": true}], "energy_above_that_mixture_meV_per_atom": 20}, "notes_on_the_results": {"notes": ["Another structure of this formula, one from Alexandria in space group I4/mmm, lies 1 meV per atom below the crystal, which counts as a tie, and has nearly the same volume.", "No lower state came from starting with parallel spins."]}, "run_times": {"relaxation_and_ground_state": ["The learned potential PET-MAD, first guess at the structure, which DFT may not use (16 atoms): 18 s on 4 vCPUs (AMD EPYC).", "r²SCAN single point, 2 runs (16 atoms): 22 s (140 k-points, light settings) and 31 s (32 k-points, spin-polarised) on 4 vCPUs (Intel Xeon).", "r²SCAN single point, 3 runs (16 atoms): from 17 s (140 k-points, spin-polarised, light settings) to 22 s (378 k-points) on 16 vCPUs (Intel Xeon), summing to 57 s.", "r²SCAN relaxation, 2 runs (16 atoms, 6 steps): 26 s (180 k-points) and 42 s (378 k-points) on 16 vCPUs (Intel Xeon).", "r²SCAN single point with band energies (16 atoms, 180 k-points, bands at 179 k-points): 31 s on 16 vCPUs (Intel Xeon).", "Together these used 46 vCPU-minutes."]}}